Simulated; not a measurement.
{"formula": "BaTeSe2", "space_group": "P2/m", "property": "band gap", "method": {"name": "HSE06, without phonons or spin–orbit coupling, but for the values that name the coupling", "program": "dft", "known_error": "In our tests on 27 semiconductors to which it gave under 1 eV, HSE06 missed the measured gap by 0.2 eV on average."}, "notes": ["HSE06's band edges were sought on its k-mesh, at points where the ground state's bands lie at or near their edges, and where its own levels pointed to a narrower gap. So a place that symmetry doesn't fix is usually taken from those bands, and is only rough.", "The change that spin–orbit coupling makes to the gap is from HSE06 made self-consistent with it.", "Coordinates of k are in the reciprocal axes of the conventional cell."], "caution": "The crystal's structure or ground state is in some doubt; see the notes after the results.", "structure": {"cell": {"a": 4.394, "b": 3.984, "c": 7.182, "beta": 105.81}, "sites": [["Ba", "1a", 0, 0, 0], ["Te", "1g", 0.5, 0, 0.5], ["Se", "2n", 0.3985, 0.5, 0.7552]], "relaxed_in": "r²SCAN+rVV10", "starting_structure": "a calculated one from the Alexandria database"}, "values": {"band_gap_eV": 0.78, "gap_type": "indirect", "valence_top_at": "near k = (0.38, 0, −0.34)", "conduction_bottom_at": "zone-boundary point k = (0, 0, 0.5)", "least_direct_gap_eV": 1.25, "least_direct_gap_at": "near k = (0.39, 0, −0.33)", "band_gap_with_spin_orbit_eV": 0.77, "least_direct_gap_with_spin_orbit_eV": 1.22}, "ground_state": {"method": "r²SCAN+rVV10", "program": "dft", "energy_above_hull_meV_per_atom": 95, "band_gap_eV": 0.39, "band_gap_with_spin_orbit_eV": 0.39, "magnetic_order": "none"}, "notes_on_the_results": {"notes": ["The remaining notes are on the crystal's structure and ground state.", "Another structure of this formula, one from Alexandria in space group Pm, lies 76 meV per atom below the crystal."]}, "run_times": {"this_property": ["HSE06 single point with band energies, 2 runs (4 atoms): 9 s (150 k-points, bands at 9 k-points) and 11 s (36 k-points, bands at 2 k-points) on 16 vCPUs.", "HSE06+SOC single point with band energies (4 atoms, 36 k-points, bands at 2 k-points): 60 s on 16 vCPUs (Intel Xeon).", "Together these used 21 vCPU-minutes."]}}